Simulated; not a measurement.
{"film": "amorphous In–Ga oxide (In:Ga = 1:1)", "defect": "an oxygen vacancy", "method": "Plane-wave PAW DFT in VASP 6.6.1, with the potentials In_d, Ga_d_GW, Zn, O and H, at 450 eV, in a periodic amorphous cell of about 72 metal atoms, made self-consistent at the one k-point (¼, ¼, ¼). Each run begins with a rough one in PBEsol, which in a charged cell gives a BRMIX warning, as it starts from neutral atoms. Every run is a single point at a structure that r²SCAN relaxed in our DFT code, in a cell that a learned potential had quenched. A defect's structure is a minimum from a search about one site. It needn't be the lowest there, nor its charge the stable one. The cell has one defect for about 100 O, and a uniform background cancels any charge. Its O are matched to the perfect film's by the least movement, which also names any vacant site, and a distance from the defect is from the nearest of that site and its H. r²SCAN and LAK are meta-GGAs, and HSE06 is a screened hybrid. A shift is a core electron's binding energy, as XPS sees it, less its element's mean in the perfect cell. An initial-state shift has no hole, and is that of the depth of r²SCAN's 1s level, for the metals too. A shift with the hole comes from the cost in total energy of taking an electron from one atom's O 1s, In 3d, Ga 2p or Zn 2p shell and out of the cell, while the valence electrons relax, without spin, and the atoms and the other core electrons are held. That cost less the 1s level's depth is set against its mean over eight O, or two atoms of that metal, drawn at random from the perfect cell, and the difference is added to the initial-state shift. A defect's cell is aligned with the perfect one on the levels of the half of the atoms that lie furthest from the defect. The atoms described are any hydroxyl's O, the nearest metal to any H on metal and, where electrons are trapped, the nearby metal or pair of metals whose spheres gain most s electrons in r²SCAN. Beside an H, those must also match the metals that hold the electrons in our DFT code. If that leaves no O or no metal, the most changed one is added, which is that within 4 Å whose 1s level the defect moves most, up or down. In, Ga and Zn count as bonded to O within 2.65, 2.35 and 2.5 Å, and to H within 2.45, 2.2 and 2.25, and H to O within 1.3.", "film's_making": "The film is modelled by 8 cubic, periodic and stoichiometric cells of 180 atoms, with no surface and no hydrogen of their own. A learned potential cooled each from a melt, at 10 K/ps from 1,900 to 700 K, at no pressure. r²SCAN relaxed the cells to zero pressure, though a cube keeps a shear stress of about 1 GPa, and aged them: it put a vacancy (neutral, and +2) or a proton at each O, or a hydride beside each metal atom, relaxed, undid that and relaxed again, and kept any form that was over 0.04 eV lower with no O–O or metal–metal bond. A wider search can still find lower ones. A sputtered or ALD film isn't made so, and its structure may differ.", "known_errors": "An initial-state shift can have the wrong sign beside a defect: in our first 450 or so defects, r²SCAN's hole added 0.4 to 1.0 eV at a hydroxyl, and took 0.3 to 1.0 eV from a metal with trapped electrons, 0.2 ± 0.1 from a hydride's metal and 0.1 ± 0.2 from an O beside a vacancy. Beside a charged defect that was alone, with no free carriers, the shifts would be roughly 0.2 eV higher for each positive charge and lower for each negative one, which can be 100% of them, and that isn't added. The few drawn atoms leave the zero of the shifts with a hole unsure by about 0.04 eV, or 8% of a shift of 0.5 eV. In five defects' cells, a cutoff of 600 eV or four k-points moved r²SCAN's shifts by at most 0.01 eV, or 2% of their mean size. Between gases, such shifts were within about 5% of those of PySCF with all electrons, though each metal had only two or three gases. No larger cell was tried, and no second code has repeated a film.", "lab_check": "Against hydroxyls' measured O 1s shifts in eight crystalline hydroxides and oxyhydroxides, r²SCAN's were 14% (0.16 eV) off on average, mostly too small, which passes our bar of 25%. LAK's and HSE06's were 12% off. In amorphous InGaZnO₄, ZnGa₂O₄ and ZnAl₂O₄, seven separations of O 1s from a metal's line, less the same in that metal's own oxide, were 92% (0.23 eV) off in r²SCAN, which misses that bar, though the sources themselves scatter by 0.1 to 0.3 eV. The shifts of metal–metal bonds in GaSe and InSe had the right sign and were 33% too small, but are too few for a test. No shift at a vacancy or a hydride was checked.", "series": "XPS shifts: oxygen vacancies in amorphous In–Ga oxide (In:Ga = 1:1)", "cell": {"name": "cell 8, site 135", "atoms_with_no_defect": "In36 Ga36 O108", "side_Å": 13.16, "film's_density_g/cm³": 6.02}, "charge": "0", "metals_about_the_vacant_site_in_the_perfect_film": "InGa2", "atoms_within_4_Å_of_the_defect_or_described_below,_by_their_numbers_in_this_cell,_xyz_in_Å": "the vacant site: 0.00 0.00 0.00; Ga 63: 1.04 -0.61 -0.77; O 145: 1.60 0.08 0.85; In 11: -1.58 -0.34 -0.91; Ga 50: 0.31 0.14 2.19; O 81: -1.19 -1.01 2.18; O 143: -2.64 1.14 0.18; O 118: -0.42 1.83 2.40; O 124: 2.51 0.09 -1.73; O 127: 1.64 -2.42 -1.23; O 167: -0.94 -1.88 -2.54; O 85: 0.92 -2.69 1.70; O 120: -2.51 -2.17 -0.29; In 15: 3.26 1.39 0.47; O 166: -1.21 1.33 -3.15; Ga 60: -0.83 -2.89 2.17; O 99: 0.33 3.71 0.28; In 13: -2.49 1.98 2.10; O 157: 1.53 -0.17 3.54; Ga 59: 0.70 3.27 2.04", "atoms": [{"line": "O 1s of atom 157", "is": "the most changed O within 4 Å", "neighbours_(and_how_many_O_each_metal_has)": "Ga at 1.84 Å (4 O), Ga at 1.84 Å (4 O), In at 2.16 Å (6 O)", "from_the_defect_Å": 3.86, "in_the_perfect_film": "Ga at 1.89 Å (5 O), Ga at 1.89 Å (5 O), In at 2.17 Å (6 O)", "moved_from_there_Å": 0.24, "initial-state_shift_in_r²SCAN_eV": 0.33, "of_which_the_change_from_the_perfect_film_eV": 0.59, "shift_with_the_hole_eV": {"r²SCAN": 0.44, "LAK": 0.44, "HSE06": 0.45}}, {"line": "In 3d of atom 11", "is": "a metal with a share of the trapped electrons", "neighbours": "O at 2.12, 2.15, 2.21 and 2.33 Å; nearest metal Ga at 2.63 Å", "from_the_defect_Å": 1.85, "in_the_perfect_film": "O at 2.05, 2.09, 2.11, 2.15 and 2.16 Å; nearest metal Ga at 3.17 Å", "moved_from_there_Å": 0.21, "s_electrons_gained_in_r²SCAN": 0.11, "initial-state_shift_in_r²SCAN_eV": 0.01, "of_which_the_change_from_the_perfect_film_eV": 0.43, "shift_with_the_hole_eV": {"r²SCAN": -0.38, "LAK": -0.42, "HSE06": -0.42}}, {"line": "Ga 2p of atom 63", "is": "a metal with a share of the trapped electrons", "neighbours": "O at 1.85, 1.89 and 1.96 Å; nearest metal In at 2.63 Å", "from_the_defect_Å": 1.43, "in_the_perfect_film": "O at 1.83, 1.84, 1.86 and 1.87 Å; nearest metal Ga at 2.88 Å", "moved_from_there_Å": 0.62, "s_electrons_gained_in_r²SCAN": 0.1, "initial-state_shift_in_r²SCAN_eV": 0.15, "of_which_the_change_from_the_perfect_film_eV": 0.23, "shift_with_the_hole_eV": {"r²SCAN": -0.33, "LAK": -0.38, "HSE06": -0.35}}], "other_atoms_within_4_Å": {"columns": "the atom (and its neighbours), its distance from the defect in Å, its initial-state shift in r²SCAN, and the change in that from the perfect film, in eV", "rows": ["O 145 (InGa2) 1.81 0.08 0.49", "Ga 50 (4 O, was 5 O) 2.22 0.24 0.21", "O 81 (Ga3) 2.68 0.39 0.43", "O 143 (In2Ga) 2.88 -0.40 0.08", "O 118 (InGa2) 3.05 0.45 0.29", "O 124 (In2Ga) 3.05 0.18 0.12", "O 127 (In2Ga2) 3.17 0.40 -0.17", "O 167 (In2Ga2, was In2Ga) 3.30 -0.37 -0.17", "O 85 (In2Ga) 3.31 0.09 -0.04", "O 120 (In2Ga) 3.33 -0.18 -0.17", "In 15 (5 O) 3.57 0.46 0.05", "O 166 (InGa2) 3.63 0.35 -0.09", "Ga 60 (4 O) 3.71 0.16 0.18", "O 99 (InGa2) 3.74 0.29 -0.01", "In 13 (5 O) 3.81 -0.13 0.07", "Ga 59 (4 O) 3.91 0.13 -0.10"]}, "initial-state_shifts_in_r²SCAN_of_the_cell's_107_O": {"mean_change_from_the_perfect_film_of_the_12_within_4_Å_eV": 0.11, "greatest_eV": {"here": 0.9, "at_the_same_sites_in_the_perfect_film": 0.91}, "number_over_+0.8_eV": {"here": 3, "at_the_same_sites_in_the_perfect_film": 3}}, "mean_seconds_for_one_hole_on_16_vCPUs,_with_the_last_two_starting_from_r²SCAN's_orbitals": {"the start in PBEsol": 302, "r²SCAN": 422, "LAK": 561, "HSE06": 2606}, "run_times": ["r²SCAN ground state, with core levels and field gradients, in VASP, 2 runs (179 to 180 atoms): 702 to 1,024 s each on 16 vCPUs (AMD EPYC).", "single points with a core hole in r²SCAN, then LAK, then HSE06, in VASP, 3 runs (179 atoms): 3,292 to 5,049 s each on 16 vCPUs (AMD EPYC, Intel Xeon).", "LAK ground state, with core levels and field gradients, in VASP (179 atoms): 958 s on 16 vCPUs (AMD EPYC).", "HSE06 ground state, with core levels and field gradients, in VASP (179 atoms): 3,091 s on 16 vCPUs (AMD EPYC)."]}